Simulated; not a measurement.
{"formula": "Fe2C", "space_group": "P-31m", "property": "plasma frequency and Fermi velocity", "method": {"name": "r²SCAN", "program": "The DFT code and BoltzTraP2 26.3.1", "known_error": "In our tests on 28 metals, its plasma frequencies missed the measured ones by 13% in the median and were mostly too high, most of all in the magnets Fe and FeSn, at 1.7 and 2.6 times the measured."}, "notes": ["BoltzTraP2 interpolated the bands from 328 irreducible k-points. The sums over the Fermi surface are at 300 K, without spin–orbit coupling. The plasma frequency is Drude's, unscreened. All electrons are taken to have one mean free path λ, which isn't calculated. Correlations that make electrons heavier are left out.", "These are the figures of the magnetic order that is given, and can change much with that order.", "The remaining notes are on the crystal's structure and ground state.", "r²SCAN puts the magnetic metals Cr, Fe and Co too low in energy beside many of their compounds, so one that has been made can seem unstable, most of all where that element is among its competing phases.", "r²SCAN can give a metal moments that are too large, or that the real one lacks, and can choose the wrong order."], "caution": "The crystal's structure or ground state is in some doubt; see the notes after the results.", "structure": {"cell": {"a": 4.842, "c": 4.214}, "sites": [["Fe", "6k", 0.342, 0, 0.244], ["C", "1a", 0, 0, 0], ["C", "2d", "1/3", "2/3", 0.5]], "relaxed_in": "r²SCAN", "starting_structure": "a calculated one from the Alexandria database"}, "values": {"plasma_frequency_eV": 3.48, "rms_fermi_velocity_1e5_m_per_s": 2.83, "resistivity_times_mean_free_path_1e-16_ohm_m2": 12.5, "lowest_plasma_frequency_eV": 3.31, "highest_plasma_frequency_eV": 3.81, "resistivity_times_mean_free_path_along_best_axis_1e-16_ohm_m2": 10.5, "resistivity_times_mean_free_path_along_worst_axis_1e-16_ohm_m2": 13.8, "spin_polarisation_of_current_percent": -28}, "ground_state": {"method": "r²SCAN", "program": "dft", "energy_above_hull_meV_per_atom": 199, "magnetic_order": "ferromagnetic", "kind_of_order_is_decided_in_this_method": false}, "notes_on_the_results": {"notes": ["The plasma frequency is 3.31 eV in the ab plane and 3.81 along c, with a root mean square of 3.48.", "The resistivity times λ is 13.8 × 10⁻¹⁶ Ω m² in the ab plane and 10.5 along c, with a harmonic mean of 12.5.", "The mean plasma frequency is 2.09 eV for the majority spin and 2.78 eV for the minority spin, which add in squares. In these sums the two spins have 0.08 and 0.47 states per eV and atom, with root-mean-square velocities of 4.33 and 2.45 × 10⁵ m/s. With one relaxation time, the current's spin polarisation is 28%, in favour of the minority spin.", "The remaining notes are on the crystal's structure and ground state.", "The magnetic order is undecided, since the lowest states are too close to rank with confidence."]}, "run_times": {"this_property": ["r²SCAN single point with band energies, 3 runs (9 atoms, 1,200 k-points, spin-polarised): from 14 s (bands at 124 k-points) to 26 s (bands at 320 k-points) on 16 vCPUs (Intel Xeon), summing to 60 s.", "BoltzTraP2, band interpolation and Boltzmann transport, 2 runs (9 atoms): 6 s (11 bands, 124 irreducible k-points) and 9 s (12 bands, 328 irreducible k-points) on 4 vCPUs (AMD EPYC).", "Together these used 17 vCPU-minutes."]}}